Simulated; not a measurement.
{"formula": "HfNF", "space_group": "R-3m", "property": "relaxed structure and formation energy", "method": {"name": "r²SCAN", "program": "dft", "known_error": "On oxides and halides in our tests, it missed measured formation enthalpies by 0.07 eV per atom and volumes by 1% on average. Its competing phases and elements may have used any of our builds. Put on one zero, their energies agreed within 0.13 meV per atom in nine of ten, but about one magnetic run in fifty ended in another state."}, "notes": ["A learned potential took the relaxation's first steps, and DFT finished it. No distortion of lower symmetry was looked for, except any that an order of spins or orbitals brings, so the crystal may be unstable against one.", "The values with spin–orbit coupling rest on a further run, with no atom moved. All the others leave it out.", "The hull is built from a list of measured and predicted phases of these elements, in the same method. Most of those were relaxed by a learned potential and then loosely by DFT, which in a few left the potential's cell as it was.", "In our tests the cohesive energies of 22 transition metals missed by 0.4 eV per atom on average, and a compound carries its elements' errors in proportion.", "The formation energy is relative to hcp Hf, N₂ molecules and F₂ molecules.", "The gap in r²SCAN is typically 20 to 30% too narrow, by our tests."], "caution": "Some of these results are doubtful; see the notes after them.", "values": {"formation_energy_eV_per_atom": -2.797, "energy_above_hull_meV_per_atom": 51, "cohesive_energy_eV_per_atom": 6.81, "band_gap_eV": 2.85, "gap_is_direct": true, "least_direct_gap_eV": 2.85, "density_g_per_cm3": 10.17, "volume_Å3_per_atom": 11.51, "magnetic_order": "none", "formation_energy_with_spin_orbit_eV_per_atom": -2.791, "band_gap_with_spin_orbit_eV": 2.84, "least_direct_gap_with_spin_orbit_eV": 2.84, "dimensions_of_bonding": 3, "is_polar": false, "nearest_neighbours_Å": {"Hf–N": 2.13, "Hf–F": 2.37}, "neighbours": {"Hf": "4 N at 2.13 Å and 4 F (1 at 2.37 and 3 at 2.40 Å) [HfN₄F₄ cube]", "N": "4 Hf at 2.13 Å", "F": "4 Hf (1 at 2.37 and 3 at 2.40 Å)"}, "shortest_distances_of_other_pairs_Å": {"Hf–Hf": 3.29}, "lowest_mixture_of_other_formulas": [{"formula": "Hf3N4", "space_group": "C2/m", "share_of_atoms": 0.583, "formation_energy_eV_per_atom": -1.875, "structure_is_from": "OQMD"}, {"formula": "HfF4", "space_group": "P4_2/m", "share_of_atoms": 0.417, "formation_energy_eV_per_atom": -4.076, "structure_is_by_analogy": true}], "energy_above_that_mixture_meV_per_atom": -6}, "structure": {"cell": {"a": 3.622, "c": 18.231}, "sites": [["Hf", "6c", 0, 0, 0.2362], ["N", "6c", 0, 0, 0.1193], ["F", "6c", 0, 0, 0.3662]], "relaxed_in": "r²SCAN", "before_relaxation": {"source": "a calculated one from the Alexandria database", "space_group": "R-3m", "cell": {"a": 3.631, "c": 18.464}, "sites": [["Hf", "6c", 0, 0, 0.2353], ["N", "6c", 0, 0, 0.12], ["F", "6c", 0, 0, 0.3674]]}}, "notes_on_the_results": {"notes": ["Through its 4 N and 4 F, Hf shares edges with 12 Hf.", "The crystal lies 51 meV per atom above another structure of this formula, one built by analogy with a form of ZrNF, in space group P2_1/c. That structure has a formation energy of −2.848 eV per atom and 12.4 Å³ per atom, and is listed with 12 atoms in its primitive cell. On its own mesh of k-points, that structure's gap is 2.9 eV in r²SCAN.", "The HfF₄ in the mixture lies 6 meV per atom below a measured form, which is in space group C2/c (COD 1539700).", "No moments survive from a start with parallel spins.", "The band gap is direct, at a point near k = (0.33, 0.33, 0). The valence bands are as high at a point near k = (0.34, 0.32, 0.41), to within 0.01 eV. Here k is in the reciprocal axes of the conventional cell."]}, "run_times": {"relaxation_and_ground_state": ["The learned potential PET-MAD, first guess at the structure, which DFT may not use (6 atoms): 11 s on 4 vCPUs (AMD EPYC).", "r²SCAN single point, 3 runs (6 atoms): from 4 s (500 k-points) to 7 s (196 k-points, spin-polarised) on 4 vCPUs (AMD EPYC), summing to 16 s.", "r²SCAN relaxation (6 atoms, 196 k-points, 6 steps): 7 s on 4 vCPUs (AMD EPYC).", "r²SCAN single point with band energies, 2 runs (6 atoms, 196 k-points): 5 s (bands at 10 k-points) and 8 s (bands at 100 k-points) on 4 vCPUs (AMD EPYC).", "r²SCAN+SOC single point with band energies (6 atoms, 108 k-points, bands at 11 k-points): 5 s on 4 vCPUs (AMD EPYC).", "Together these used 3.5 vCPU-minutes."]}}